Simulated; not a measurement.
{"material": "amorphous SiO₂/largely crystalline HfO₂ with an oxide layer of 75% Li and 25% Na", "family": "dipole layers between amorphous silica and largely crystalline hafnia", "design": {"dopant": "Li", "codopant": "Na", "share": 25}, "added_cations_1e14_per_cm2": {"Li": 5.44, "Na": 1.81}, "method": "Learned potentials made this structure. NEP89 quenched the two films, and PET-MAD relaxed them, and then, with every mass set to 25 u, melted the middle of the stack at 5000 K, held it at 3200 K for 4.5 ps, cooled it to 1400 K in 9 ps and then to 100 K, and relaxed it. r²SCAN at 500 eV (PAW, Γ point, dipole correction) then relaxed it for up to 12 steps, towards 0.12 eV/Å. Atoms tagged 0 stayed where the potentials put them, and those tagged 2 moved as one body. The undoped stacks' and crystalline oxides' values were calculated beforehand in the DFT code, with the same PAW files. A threshold shift is the vacuum step of a blank, which is the same stack with a layer of HfO₂, less this stack's.", "check_against_measurements": "This method missed its check: for six elements, differences between mean shifts were 0.32 V off, where 0.25 was allowed and predicting no change gives 0.44. That supports a large change's direction, and not its size. The other quantities are unchecked. No measured shift was compared for Li. No measured shift was compared for Na.", "limits": "There is no silicon channel, gate metal or fixed charge, and the layer was put at the interface by hand. The potentials have no explicit long-range electrostatics. PET-MAD's energies favour large dipoles more than r²SCAN's do, so it probably exaggerates differences between layers. The slab's free faces can set its gap. The melt's height is fixed by an assumed volume for each oxide, which the added thickness mostly repeats.", "note": "This is one small glass. Its step scatters from glass to glass by 0.6 to 1.2 V, depending on the layer, so only the mean of many is a prediction. A state's shares are as the DFT code divides it among the atoms, and another division would give other shares.", "zero_of_the_shifts": "The blank only adds HfO₂ to HfO₂, which should shift nothing, yet its vacuum step lies 0.26 ± 0.05 V from that of the stack with no layer, for an unknown cause. So the zero of these shifts is unsure by about that much, and those from the blank were mostly more negative than the measured ones.", "threshold_shift_of_all_cells_V": {"mean": -1.028, "standard_error": 0.078, "cells": 127, "mean_from_the_stack_with_no_layer": -0.762}, "r2SCAN": {"vacuum_step_hafnia_less_silica_eV": -0.106, "slab_gap_eV": 3.89, "highest_filled_state_shares": {"Si": 0.02, "O": 0.93, "Hf": 0.01, "Li": 0.02, "Na": 0.01}, "lowest_empty_state_shares": {"Si": 0.29, "O": 0.66, "Hf": 0.0, "Li": 0.05, "Na": 0.0}, "threshold_shift_V": -1.141, "largest_force_left_eV_per_angstrom": 0.105, "dopants": {"Li": {"effective_coordination_number": 2.7, "oxygen_bond_angstrom": 1.903, "share_of_its_oxygens_on_Si": 0.85, "share_of_its_oxygens_on_Hf": 0.31}, "Na": {"effective_coordination_number": 3.65, "oxygen_bond_angstrom": 2.388, "share_of_its_oxygens_on_Si": 0.67, "share_of_its_oxygens_on_Hf": 0.67}}, "Si_O_Si_bridges": 44, "oxygens_on_one_Si": 9, "O_O_bonds": 0}, "structure_from_the_learned_potentials": {"cell_angstrom": [10.5, 10.5, 28.0], "elements": "Si O O O O O O Si O Si O O Si O Si Si O O O O O O O Si O Si Si Si O Si O O Si O Si O O O Si Si O O O O O O Si Si O O O O O O Si Si O O O O O Si Si O O O O Si O Si O Si Hf O O Hf O O Hf Hf Hf O O Hf O O Hf O O O O O O Hf Hf O O Hf O O O O O O O O Hf O O Hf O O Hf Hf O O Hf O O O O O O Hf O Hf O O O Hf O O O Hf Hf Hf Hf O O O O O Hf Hf Li O Li O Na Na Li O Li O Li Li", "tags": "111010101010111010011001010101100011111010010110000111001101001101000001211112221112221121212212111211121112221221221211222121111212212121212222111111111111", "positions_angstrom": [[5.366, 2.304, 12.717], [2.844, 10.267, 11.191], [9.528, 7.597, 18.623], [4.388, 4.452, 6.322], [2.616, 7.508, 11.581], [7.135, 4.186, 6.255], [8.971, 1.495, 10.967], [8.097, 5.47, 6.63], [6.96, 2.437, 12.373], [2.338, 1.19, 6.066], [6.481, 1.456, 10.025], [5.652, 2.505, 7.699], [5.615, 7.296, 9.916], [7.06, 6.494, 10.139], [10.411, 5.322, 13.01], [0.326, 8.301, 8.691], [8.55, 8.898, 12.325], [5.387, 7.601, 8.299], [7.51, 8.94, 7.233], [5.418, 8.688, 10.619], [3.858, 5.707, 12.946], [2.685, 3.723, 8.034], [7.8, 0.941, 7.823], [1.399, 3.505, 11.226], [9.202, 10.196, 5.677], [7.623, 2.312, 10.905], [0.176, 9.542, 6.009], [2.866, 5.689, 14.247], [9.549, 5.746, 5.929], [3.438, 1.478, 11.39], [9.873, 6.595, 12.134], [5.148, 8.707, 6.038], [6.307, 1.23, 8.471], [0.181, 9.492, 7.623], [1.987, 8.918, 11.082], [2.319, 4.824, 10.961], [9.695, 8.142, 9.882], [4.499, 6.188, 10.373], [7.351, 5.097, 9.366], [5.132, 10.328, 6.294], [1.417, 5.644, 16.936], [1.743, 5.409, 6.094], [5.978, 4.854, 8.536], [2.047, 2.214, 12.002], [0.517, 6.892, 7.901], [3.403, 1.674, 9.716], [3.319, 6.035, 11.437], [0.481, 6.482, 6.327], [0.49, 7.967, 5.541], [2.345, 2.781, 5.608], [3.814, 0.568, 5.749], [8.17, 7.734, 14.764], [1.704, 8.696, 9.474], [0.091, 4.056, 11.97], [2.765, 4.144, 6.464], [6.256, 7.944, 6.969], [7.761, 3.811, 10.25], [6.255, 9.222, 13.736], [8.501, 5.274, 8.206], [4.66, 0.809, 12.358], [6.557, 0.323, 5.631], [7.849, 10.387, 6.562], [7.822, 9.044, 13.862], [0.561, 9.044, 11.868], [1.267, 0.123, 5.437], [1.005, 2.781, 9.738], [5.297, 0.058, 7.92], [2.272, 2.344, 8.779], [1.971, 1.234, 7.65], [5.749, 4.013, 7.145], [7.004, 6.656, 6.35], [9.738, 8.112, 11.556], [9.881, 2.186, 22.128], [7.015, 9.31, 16.776], [5.248, 2.601, 14.254], [0.096, 5.919, 18.513], [9.816, 0.696, 18.071], [3.484, 3.934, 22.555], [2.041, 7.433, 21.033], [4.632, 5.683, 22.121], [2.942, 4.137, 17.194], [8.525, 10.448, 14.426], [4.7, 0.565, 18.518], [9.88, 5.685, 22.137], [5.881, 5.684, 20.536], [5.923, 0.432, 22.502], [0.497, 2.287, 18.464], [2.021, 3.774, 18.959], [8.732, 7.436, 22.563], [4.378, 2.979, 11.631], [8.735, 0.442, 22.563], [1.784, 0.519, 18.825], [8.733, 3.934, 22.558], [4.63, 9.18, 22.127], [0.2, 9.288, 18.302], [0.631, 9.178, 20.551], [7.04, 3.913, 18.896], [10.135, 4.077, 16.062], [4.8, 3.563, 17.684], [0.674, 3.936, 22.501], [6.788, 7.422, 18.807], [3.515, 1.137, 15.899], [9.932, 3.949, 18.303], [3.159, 9.182, 20.739], [9.35, 5.818, 16.79], [3.201, 6.997, 15.142], [2.731, 7.369, 17.07], [8.411, 2.186, 20.739], [0.675, 0.435, 22.501], [7.297, 7.435, 21.03], [6.606, 6.102, 16.574], [3.483, 7.433, 22.554], [9.882, 9.184, 22.138], [5.885, 5.499, 18.269], [8.41, 9.187, 20.752], [3.155, 5.683, 20.738], [8.457, 0.47, 16.401], [0.638, 2.184, 20.546], [9.128, 2.432, 15.967], [7.205, 0.41, 18.958], [0.629, 5.688, 20.55], [3.162, 2.182, 20.745], [5.924, 3.94, 22.502], [6.077, 2.124, 18.36], [3.484, 0.431, 22.558], [5.959, 9.334, 18.433], [6.722, 1.548, 16.581], [3.103, 4.365, 15.144], [3.925, 5.92, 17.844], [7.298, 0.436, 21.035], [9.518, 9.157, 16.689], [8.409, 5.686, 20.748], [5.923, 7.43, 22.497], [8.194, 7.501, 16.767], [7.294, 3.936, 21.03], [3.149, 0.041, 17.365], [4.63, 2.183, 22.134], [1.635, 7.427, 18.867], [5.884, 2.19, 20.551], [1.286, 2.899, 16.652], [0.674, 7.435, 22.511], [5.884, 9.179, 20.544], [2.046, 3.933, 21.029], [2.047, 0.432, 21.03], [5.373, 9.559, 12.221], [1.676, 9.14, 16.895], [4.288, 9.774, 9.604], [9.546, 4.723, 14.224], [5.54, 7.391, 14.817], [7.183, 3.43, 14.961], [9.952, 1.622, 9.51], [4.229, 8.735, 17.441], [3.44, 2.534, 14.682], [1.348, 5.724, 13.666], [9.236, 0.464, 12.559], [5.353, 1.017, 15.277]]}, "structure_after_r2SCAN": {"cell_angstrom": [10.5, 10.5, 28.0], "elements": "Si O O O O O O Si O Si O O Si O Si Si O O O O O O O Si O Si Si Si O Si O O Si O Si O O O Si Si O O O O O O Si Si O O O O O O Si Si O O O O O Si Si O O O O Si O Si O Si Hf O O Hf O O Hf Hf Hf O O Hf O O Hf O O O O O O Hf Hf O O Hf O O O O O O O O Hf O O Hf O O Hf Hf O O Hf O O O O O O Hf O Hf O O O Hf O O O Hf Hf Hf Hf O O O O O Hf Hf Li O Li O Na Na Li O Li O Li Li", "tags": "111010101010111010011001010101100011111010010110000111001101001101000001211112221112221121212212111211121112221221221211222121111212212121212222111111111111", "positions_angstrom": [[5.277, 2.401, 12.696], [2.792, 10.29, 11.235], [9.32, 7.677, 18.545], [4.388, 4.452, 6.322], [2.603, 7.535, 11.575], [7.135, 4.186, 6.255], [8.932, 1.543, 11.026], [8.097, 5.47, 6.63], [6.877, 2.491, 12.378], [2.338, 1.19, 6.066], [6.474, 1.472, 10.024], [5.652, 2.505, 7.699], [5.589, 7.328, 9.917], [7.04, 6.527, 10.131], [10.301, 5.363, 12.923], [0.326, 8.301, 8.691], [8.49, 8.955, 12.282], [5.387, 7.601, 8.299], [7.51, 8.94, 7.233], [5.356, 8.735, 10.58], [3.778, 5.715, 12.937], [2.685, 3.723, 8.034], [7.8, 0.941, 7.823], [1.356, 3.555, 11.189], [9.202, 10.196, 5.677], [7.579, 2.35, 10.927], [0.176, 9.542, 6.009], [2.721, 5.746, 14.189], [9.549, 5.746, 5.929], [3.384, 1.513, 11.395], [9.74, 6.618, 12.047], [5.148, 8.707, 6.038], [6.307, 1.23, 8.471], [0.181, 9.492, 7.623], [1.948, 8.933, 11.098], [2.28, 4.865, 10.906], [9.661, 8.185, 9.844], [4.488, 6.209, 10.381], [7.342, 5.124, 9.37], [5.132, 10.328, 6.294], [1.212, 5.731, 16.852], [1.743, 5.409, 6.094], [5.978, 4.854, 8.536], [2.001, 2.275, 11.989], [0.517, 6.892, 7.901], [3.37, 1.629, 9.714], [3.286, 6.056, 11.419], [0.481, 6.482, 6.327], [0.49, 7.967, 5.541], [2.345, 2.781, 5.608], [3.814, 0.568, 5.749], [8.062, 7.778, 14.714], [1.69, 8.711, 9.483], [0.025, 4.104, 11.883], [2.765, 4.144, 6.464], [6.256, 7.944, 6.969], [7.732, 3.846, 10.274], [6.119, 9.133, 13.603], [8.501, 5.274, 8.206], [4.58, 0.886, 12.406], [6.557, 0.323, 5.631], [7.849, 10.387, 6.562], [7.681, 9.057, 13.79], [0.51, 9.036, 11.857], [1.267, 0.123, 5.437], [0.994, 2.79, 9.717], [5.297, 0.058, 7.92], [2.272, 2.344, 8.779], [1.971, 1.234, 7.65], [5.749, 4.013, 7.145], [7.004, 6.656, 6.35], [9.665, 8.15, 11.516], [9.656, 2.288, 22.048], [6.808, 9.395, 16.693], [5.086, 2.779, 14.206], [-0.105, 6.002, 18.433], [9.603, 0.775, 18.013], [3.258, 4.037, 22.475], [1.815, 7.536, 20.953], [4.406, 5.785, 22.041], [2.737, 4.231, 17.142], [8.308, 10.491, 14.367], [4.492, 0.669, 18.42], [9.654, 5.787, 22.057], [5.656, 5.786, 20.456], [5.698, 0.535, 22.423], [0.287, 2.363, 18.389], [1.804, 3.881, 18.887], [8.506, 7.538, 22.484], [4.329, 3.018, 11.543], [8.509, 0.544, 22.483], [1.584, 0.616, 18.744], [8.507, 4.036, 22.479], [4.404, 9.283, 22.047], [0.007, 9.373, 18.227], [0.405, 9.281, 20.472], [6.831, 4.017, 18.817], [9.966, 4.149, 15.999], [4.591, 3.657, 17.615], [0.449, 4.039, 22.422], [6.575, 7.52, 18.725], [3.331, 1.235, 15.805], [9.736, 4.032, 18.219], [2.933, 9.284, 20.659], [9.151, 5.891, 16.706], [3.033, 7.061, 15.074], [2.531, 7.47, 16.991], [8.185, 2.288, 20.66], [0.449, 0.537, 22.422], [7.071, 7.538, 20.95], [6.408, 6.174, 16.505], [3.257, 7.535, 22.474], [9.656, 9.287, 22.059], [5.668, 5.599, 18.2], [8.184, 9.29, 20.672], [2.93, 5.786, 20.658], [8.253, 0.55, 16.346], [0.412, 2.286, 20.466], [8.966, 2.499, 15.899], [6.993, 0.508, 18.871], [0.404, 5.79, 20.47], [2.936, 2.284, 20.665], [5.698, 4.042, 22.422], [5.874, 2.229, 18.288], [3.258, 0.534, 22.478], [5.745, 9.433, 18.345], [6.536, 1.666, 16.512], [2.884, 4.422, 15.089], [3.716, 6.019, 17.774], [7.072, 0.538, 20.955], [9.319, 9.246, 16.626], [8.183, 5.789, 20.669], [5.697, 7.532, 22.418], [8.005, 7.576, 16.722], [7.069, 4.039, 20.95], [2.945, 0.142, 17.267], [4.404, 2.286, 22.054], [1.422, 7.528, 18.781], [5.658, 2.292, 20.471], [1.105, 2.961, 16.594], [0.448, 7.538, 22.431], [5.658, 9.282, 20.465], [1.82, 4.035, 20.949], [1.821, 0.534, 20.951], [5.168, 9.584, 12.193], [1.474, 9.234, 16.808], [4.218, 9.833, 9.594], [9.435, 4.771, 14.131], [5.398, 7.36, 14.723], [7.008, 3.591, 14.974], [9.981, 1.58, 9.61], [4.016, 8.836, 17.366], [3.242, 2.634, 14.599], [1.234, 5.806, 13.543], [9.101, 0.488, 12.612], [5.159, 1.222, 15.27]]}, "run_times": ["melt and quench of 2 cells with the learned potential PET-MAD, 64 runs (156 atoms): 2,222 to 4,991 s each on 4 vCPUs (AMD EPYC, Intel Xeon).", "r²SCAN relaxation, 127 runs (156 atoms): 95 to 758 s each on 16 vCPUs (AMD EPYC, Intel Xeon).", "HSE06 single point, 4 runs (156 atoms): 324 to 595 s each on 16 vCPUs (AMD EPYC, Intel Xeon)."]}